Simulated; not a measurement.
{"formula": "Tl2TeO3", "space_group": "P2_1/c", "property": "point defect", "of": {"defect": "Sb on Te's site"}, "method": {"name": "DD-RSH-CAM supercell at one k-point, with the atoms held where r²SCAN+rVV10 left them after a search in PBEsol, and corrected for its size", "program": "VASP 6.6.1, with our DFT code for the band gap and the permittivities, and pydefect 0.10.1 for the correction", "known_error": "Seventeen donors' levels were 0.19 eV from measured ones on average, but the six deeper than 0.1 eV were 0.4 off and the worst 1.7."}, "notes": ["Charges from +1 to −1 were calculated, in a supercell of 48 atoms whose images lie 9.6 Å apart. There, at one mean-value k-point, away from Γ, VASP relaxed ten defect structures with PBEsol, and then, with r²SCAN+rVV10, the best at each charge that the defect held. A relaxation stops, often at its first step in the second functional, once it is predicted to gain under 4 meV more in the first or 8 meV in the second, and that gain is counted. One that runs out of steps may have up to 50 meV left. The size correction (after Kumagai and Oba) uses a static permittivity of 17 to 20 by axis.", "VASP then ran DD-RSH-CAM on four of the defect's structures and on the perfect cell, with the atoms held. Those are the states that were stable in r²SCAN or might become so, and the hybrid hasn't tested any other charge. The valence-band top is the perfect cell's highest level, moved by r²SCAN's step from its k-point to the true top, and the gap of 3.5 eV is DD-RSH-CAM's by our DFT code. These values leave out spin–orbit coupling, which narrows the ground state's gap by 0.10 eV. DD-RSH-CAM's share of exact exchange falls from 100% at short range to 18% at long range, which is the inverse of the crystal's electronic permittivity, and is half way between at 0.4 Å.", "Only the nearest neighbours are listed, so longer bonds may be left out.", "In our tests on nine oxides of Zn, Cd or main-group metals, DD-RSH-CAM's gap was always wider than the measured one, by 0.7 eV on average. So this gap may be too wide, and levels may lie nearer one edge or both than is given.", "The remaining notes are on the crystal's structure and ground state.", "The gap in r²SCAN+rVV10 is typically 20 to 30% too narrow, by our tests."], "caution": "Some of these results are doubtful; see the notes after them.", "structure": {"cell": {"a": 8.877, "b": 4.824, "c": 11.693, "beta": 109.48}, "sites": [["Tl", "4e", 0.0044, 0.2348, 0.3854], ["Tl", "4e", 0.3079, 0.2305, 0.1884], ["Te", "4e", 0.3339, 0.7494, 0.4291], ["O", "4e", 0.1142, 0.7006, 0.3424], ["O", "4e", 0.3312, 0.1384, 0.4265], ["O", "4e", 0.4078, 0.6956, 0.2976]], "relaxed_in": "r²SCAN+rVV10", "starting_structure": "a calculated one from the Materials Cloud three-dimensional crystals database, as copied in the data set Massive Atomic Diversity"}, "values": {"host_band_gap_eV": 3.55, "stable_charges": [1, -1], "transition_levels": [{"charges": "+1/-1", "above_valence_band_eV": 1.64, "below_conduction_band_eV": 1.91}]}, "ground_state": {"method": "r²SCAN+rVV10", "program": "our DFT code", "energy_above_hull_meV_per_atom": 0, "magnetic_order": "none"}, "notes_on_the_results": {"notes": ["As the Fermi level rises through the gap, the defect's charge goes from +1 to −1. (+1/−1) lies 1.64 eV above the valence-band top and 1.91 eV below the conduction-band bottom. It takes more than one electron at once (negative U), and there the charge 0 lies 0.52 eV higher.", "Counting from the valence-band top, the study from r²SCAN+rVV10's energies, in HSE06's gap of 3.1 eV, has (+1/−1) at 0.96 eV. That puts (+1/−1) 2.13 eV below HSE06's conduction-band bottom.", "At a charge of −1, it has 3 O at 1.96 Å, where Te had 3 O at 1.88 Å. At a charge of +1, it has 4 O at 1.86 to 1.95 Å, where Te had 3 O at 1.88 Å, and lies 0.5 Å off the site, and one O atom has moved 1.6 Å off its site.", "At a charge of −1, DD-RSH-CAM leaves a force of 1.7 eV/Å, net of any in the perfect cell, on an atom, so that state might gain up to some tenths of an eV by relaxing."]}, "run_times": {"this_property": ["Our DFT code, r²SCAN DFPT permittivity and Born charges with their ground state (24 atoms, 36 k-points, further k-points of its own for the field's response): 2.1 min on 4 vCPUs (Intel Xeon 6975P-C).", "Our DFT code, RPA@r²SCAN dielectric matrix at one q-point with its ground state (24 atoms, 2 k-points, 1,969 empty bands, 150 eV screening cutoff): 1.8 min on 16 vCPUs (AMD EPYC).", "Our DFT code, DD-RSH-CAM single point (24 atoms, 18 k-points): 2.0 min on 16 vCPUs (AMD EPYC).", "Our DFT code, DD-RSH-CAM's screened stand-in single point with band energies (24 atoms, 18 k-points, bands at 2 k-points): 3.2 min on 16 vCPUs (AMD EPYC).", "Our DFT code, r²SCAN single point (24 atoms, 18 k-points): 15 s on 4 vCPUs (AMD EPYC).", "Our DFT code, r²SCAN single point (24 atoms, 96 k-points): 14 s on 16 vCPUs (AMD EPYC).", "Our DFT code, r²SCAN single point with band energies, 4 runs (24 atoms, 18 k-points): from 8 s (bands at 15 k-points) to 21 s (bands at 74 k-points) on 16 vCPUs (AMD EPYC), summing to 54 s.", "Our DFT code, HSE06 single point with band energies (24 atoms, 18 k-points, bands at 2 k-points): 3.0 min on 16 vCPUs (AMD EPYC).", "Our DFT code, r²SCAN single point with band energies (24 atoms, 50 k-points, bands at 4 k-points): 27 s on 4 vCPUs (Intel Xeon Platinum 8175M).", "Our DFT code, r²SCAN DFPT Γ-point phonons, permittivity and Born charges with their ground state (24 atoms, 36 k-points, further k-points of its own for the field's response): 2.1 min on 16 vCPUs (Intel Xeon 6975P-C).", "pydefect, finite-size charge corrections, 19 runs: 2 to 4 s each on 4 vCPUs, summing to 55 s.", "Its runs, timed or not, include those on the perfect crystal, and the semilocal search for the defect's structures."]}}